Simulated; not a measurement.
{"formula": "RbPdF5", "space_group": "Imma", "property": "band gap under pressure", "method": {"name": "r²SCAN, from cells of slightly less and more volume with the shape and atoms relaxed, at 0 K", "program": "dft", "known_error": "In our tests of r²SCAN on nine mostly stiff crystals without moments, the gap's dE/d ln V was on average 1.0 eV from the measured one and its dE/dP 7 meV per GPa, though a soft crystal's error per GPa can be many times that."}, "caution": "Some of these results are doubtful; see the notes after them.", "values": {"gap_slope_with_pressure_meV_per_GPa": 20.2, "gap_slope_with_log_volume_eV": -0.58, "least_direct_gap_slope_with_log_volume_eV": -0.58, "hydrostatic_bulk_modulus_GPa": 28.5}, "structure": {"cell": {"a": 7.429, "b": 8.129, "c": 8.008}, "sites": [["Rb", "4e", 0, 0.25, 0.7216], ["Pd", "4c", 0.25, 0.25, 0.25], ["F", "4e", 0, 0.25, 0.3287], ["F", "8g", 0.25, 0.0158, 0.25], ["F", "8i", 0.1979, 0.25, 0.0174]], "relaxed_in": "r²SCAN", "starting_structure": "a calculated one from the Alexandria database"}, "ground_state": {"method": "r²SCAN", "program": "dft", "energy_above_hull_meV_per_atom": 68, "band_gap_eV": 0.46, "magnetic_order": "none"}, "notes_on_the_results": {"notes": ["With 2% less and more volume (steps of 0.02 in ln V), and the shape and atoms relaxed, the pressure changes by +0.61 and −0.54 GPa, which is a bulk modulus of 28.5 GPa. Each 1% of volume changes a by 0.19%, b by 0.40% and c by 0.41%.", "The r²SCAN gap changes by +11 meV when squeezed and by −12 meV when stretched, so dE/d ln V is −0.58 eV and dE/dP is 20.2 meV per GPa.", "The gap stays direct, so the least direct gap has nearly the same slope.", "Its elastic constants didn't settle whether the structure is mechanically stable, and these results are for it with its symmetry kept.", "A slope of under 1 eV in the volume is within the method's error, so even its sign is unsure.", "The remaining notes are on the crystal's structure and ground state.", "The crystal lies 68 meV per atom above another structure of this formula, one built by analogy in space group P2_12_12_1.", "In r²SCAN, a gap as narrow as this crystal's is often half the real one, or less."]}, "run_times": {"this_property": ["r²SCAN relaxation in a fixed cell, 6 runs (14 atoms, 192 k-points): from 6 s (3 steps) to 10 s (4 steps) on 16 vCPUs, summing to 46 s.", "r²SCAN single point with band energies, 3 runs (14 atoms, 108 k-points, bands at 40 k-points): 10 s each on 4 vCPUs (AMD EPYC), summing to 30 s.", "Together these used 14 vCPU-minutes."]}}